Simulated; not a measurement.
{"formula": "La2Ir4ZnSn3", "space_group": "P-4m2", "property": "orbital make-up of the electronic states", "method": {"name": "r²SCAN, with Löwdin's projections of the states", "program": "our DFT code", "known_error": "In our tests on 61 crystals, our DFT code and VASP agreed within 0.05 eV on a centre and 1 point on a share nine times in ten, but another choice of orbitals often changes a share by 10 to 60% of itself, and typically moves a centre by 0.1 eV, or by 0.3 for an early metal's d and 0.7 for a metal's p."}, "notes": ["Our DFT code projects the states on free atoms' orbitals, made orthogonal by Löwdin's method, and our own script averages over energy, so counts and shares are approximate.", "A shell's centre is the mean energy of the middle 80% of its filled states, over all its element's atoms, and its marks are the means around their 10% and 90% points. Its count includes its share of the bonds, so a formally empty shell has one too.", "In our tests against measurement (in arXiv:1505.05245 and arXiv:2007.11150), r²SCAN put the d states of Zn and Cd 1.6 to 3.2 eV too high.", "Energies are from the Fermi level, and states are counted down to −12 eV, or −17 for La 5d, Zn 3d, Sn 5s and Sn 5p. A shell may have gaps between its marks, so its centre is a mean and needn't be a level. Weight in a distant band can pull a mark far out, and the centre too.", "Densities of states are of both spins, and are converged to about 5%, except beside narrow peaks and in dips. Those at the Fermi level are averaged over about 0.1 eV, so beside a steep edge they take in its tail.", "The rest of the states lies in shells that aren't named, such as most elements' outer s, or in no orbital, as between the atoms. Most metals' empty p shells aren't projected on, so their neighbours' counts and shares take in part of that weight.", "The d shell of La is wide enough to take in part of the neighbours' states, so its weight in the filled states and at the Fermi level can be too high.", "The f shell of La is empty in the free atom, so its count is mixed in from other states, and its weight in the filled states and at the Fermi level depends much on the projection.", "These states are calculated without spin–orbit coupling, which would split Ir 5d and Sn 5p."], "structure": {"cell": {"a": 4.395, "c": 10.979}, "sites": [["La", "2g", 0, 0.5, 0.2548], ["Ir", "1a", 0, 0, 0], ["Ir", "1b", 0.5, 0.5, 0], ["Ir", "2g", 0, 0.5, 0.6314], ["Zn", "1c", 0.5, 0.5, 0.5], ["Sn", "1d", 0, 0, 0.5], ["Sn", "2g", 0, 0.5, 0.8692]], "relaxed_in": "r²SCAN", "starting_structure": "a calculated one from the Alexandria database"}, "values": {"filled_shells": {"La 5d": {"electrons_per_atom": 2.1, "centre_eV": -2.69, "lower_mark_eV": -7.0, "upper_mark_eV": -0.4}, "La 4f": {"electrons_per_atom": 0.2, "centre_eV": -1.8, "lower_mark_eV": -4.4, "upper_mark_eV": -0.2}, "Ir 5d": {"electrons_per_atom": 8.2, "centre_eV": -2.54, "lower_mark_eV": -4.5, "upper_mark_eV": -1.2}, "Zn 3d": {"electrons_per_atom": 10.0, "centre_eV": -7.21, "lower_mark_eV": -7.3, "upper_mark_eV": -6.9}, "Sn 5s": {"electrons_per_atom": 1.3, "centre_eV": -8.22, "lower_mark_eV": -9.5, "upper_mark_eV": -3.3}, "Sn 5p": {"electrons_per_atom": 2.7, "centre_eV": -3.55, "lower_mark_eV": -5.7, "upper_mark_eV": -0.8}}, "states_at_the_fermi_level_per_eV_per_atom": 0.64, "mean_states_per_eV_per_atom_in_ranges_from_the_fermi_level": {"−1.5 to 0 eV": 0.57, "−0.3 to 0 eV": 0.53, "0 to 0.3 eV": 0.67, "0 to 1.5 eV": 0.56}, "shares_at_the_fermi_level_percent": {"Ir 5d": 31, "La 5d": 28, "Sn 5p": 23, "La 4f": 4, "Sn 5s": 2, "the rest": 12}, "states_at_the_fermi_level_per_eV_per_atom_of_its_element": {"La 5d": 0.88, "La 4f": 0.12, "Ir 5d": 0.49, "Zn 3d": 0.015, "Sn 5s": 0.053, "Sn 5p": 0.5}}, "ground_state": {"method": "r²SCAN", "program": "our DFT code", "energy_above_hull_meV_per_atom": 30, "magnetic_order": "none"}, "notes_on_the_results": {"notes": ["Within 1.5 eV of the Fermi level the density of states, per eV and atom and averaged over about 0.1 eV, is highest (1.09) at the lower end of that range. Within 1.5 eV of the Fermi level it is lowest (0.41) at the upper end of that range."]}, "run_times": {"this_property": ["Our DFT code, r²SCAN single point with density of states (10 atoms, 256 k-points, 1,350-point k-mesh for the density of states): 35 s on 16 vCPUs (AMD EPYC)."]}}